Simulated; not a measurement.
{"material": "SrZrO₃/PbHfO₃ on PbHfO₃(001)", "family": "junctions of perovskite oxides", "design": {"substrate": "PbHfO3", "face": "001", "first": "SrZrO3", "second": "PbHfO3"}, "junction": "SrZrO₃/PbHfO₃ on PbHfO₃(001)", "structure": "perovskite", "substrate": "PbHfO₃", "face": "(001)", "method": {"program": "dft", "version": "0.2.0 for most permittivities and relaxations of superlattices", "settings": "PAW at 520 eV. Each layer is relaxed in r²SCAN as a strained bulk crystal. Its band edges are those of a dielectric-dependent hybrid, which is PBE0 with its share of exact exchange set once to the inverse of the layer's electronic permittivity in r²SCAN. r²SCAN adds the shifts from a finer k-mesh and from spin–orbit coupling. The potentials at the atoms of an r²SCAN superlattice line up the two layers, whose middles are held while the interfaces relax, and the barriers are the mean of its two interfaces'."}, "check_against_measurements": {"summary": "The barrier for holes was compared with five measured junctions (Schafranek et al., 2011; Treske et al., 2015; Baniecki et al., 2017; Kim et al., 2019; Hoffmann et al., 2026), which are too few for a verdict. Two of the five are photoemission values that their authors think 0.3 and 0.4 eV too small, and two more junctions were left out since laboratories disagree. Its mean error was 0.58 eV in a value, more than the measured values' mean size of 0.34 eV, and 0.43 eV in a change between two junctions, which beats predicting no change (0.73 eV) only through one of the five. Two barriers calculated as 1.1 eV were measured as 0.16 and 0.30 eV, and one calculated as −0.54 eV as 0.15 eV. HSE06, which hadn't been chosen beforehand, did better on the same five, with 0.37 eV in a value and 0.16 eV in a change. The barrier for electrons did worse than predicting no change, with a mean error of 1.2 eV on six junctions, whose values were derived from valence offsets and gaps, or from tunnelling fits that their authors call underestimates (Kim et al., 2017 and 2019; Cho et al., 2021). Alloys and the gaps are unchecked.", "properties": {"barrier for holes": {"bar": "missed, with too few cases, an error in a change of 0.43 eV, against a bar of 0.35 and 0.73 for predicting no change, and an error in a value of 0.58 eV, against a bar of 0.17", "least_change_taken_as_resolved": "0.75 eV"}}, "failed": {"barrier for electrons": "an error in a change of 0.83 eV, against a bar of 0.13 and 0.27 for predicting no change"}}, "warnings": "An alloy is one small ordered cell, the interfaces are undoped, and the atoms don't vibrate. Whether a layer could be grown, or would relax its strain, separate or take another structure, is untested. Each bulk layer keeps a centre of inversion, so a ferroelectric is calculated unpolarised. The superlattice's free planes can polarise. In five junctions with a titanate, barring their moves in the plane changed the r²SCAN line-up by up to 0.05 eV. Relaxed in the DFT code's r²SCAN, eleven alloys' lattice constants lay from 0.1% below to 0.8% above the interpolated ones, so an alloy's strains can be out by that much. Two B cations in equal amounts are in rock-salt order, whose gap may be far from a random alloy's. The layers share an AO plane at one interface and a BO₂ plane at the other, and the barriers are the mean of the two. Those planes leave no charge even where the cations' valences differ, so any electron gas is left out.", "definitions": "The barrier for electrons is the second layer's conduction edge less the first's, and that for holes is the first's valence edge less the second's. Of the four methods, the last is the result, and the only one that the check against measurements speaks of. The substrate only sets the lattice in the plane. Strain is positive under tension, against a lattice that in an alloy is interpolated linearly between calculated ones.", "barriers_from_the_first_layer_into_the_second_eV": {"r²SCAN": {"electrons": -0.524, "holes": -0.634}, "HSE06": {"electrons": -0.679, "holes": -0.928}, "dielectric-dependent hybrid": {"electrons": -0.861, "holes": -1.228}, "that hybrid with spin–orbit coupling": {"electrons": -1.222, "holes": -1.219}}, "calculated_alignment": "straddling (type I)", "layers": [{"material": "SrZrO₃", "is_an_ordered_model_of_an_alloy": false, "strains_along_the_cell_vectors_in_the_plane_percent": [0.03, 0.03], "principal_strains_in_the_plane_percent": [0.03, 0.03], "strain_along_the_growth_percent": -0.13, "mean_bonds_A": {"Zr–O": 2.1}, "mean_B_O_B_angles_degrees": {"in the plane": 156.2, "across the plane": 155.5}, "electronic_permittivity_r2scan": 4.25, "share_of_exact_exchange": 0.236, "orbitals_of_the_edges_r2scan": {"valence": {"O 2p": 0.979, "Sr 5s": 0.009}, "conduction": {"O 2p": 0.024, "Zr 4d": 0.976}}, "gap_eV": {"r²SCAN": 4.283, "HSE06": 5.302, "dielectric-dependent hybrid": 5.931, "that hybrid with spin–orbit coupling": 5.925}, "structure_before_relaxing_A": {"symbols": ["O", "O", "O", "O", "O", "O", "O", "O", "O", "O", "O", "O", "Zr", "Zr", "Zr", "Zr", "Sr", "Sr", "Sr", "Sr"], "cell": [[5.814, 0.0, 0.0], [0.0, 5.814, 0.0], [0.0, 0.0, 8.218303]], "positions": [[1.30815, 1.59885, -0.205443], [4.21515, 1.30815, 0.205443], [1.59885, 4.50585, -0.205443], [4.50585, 4.21515, 0.205443], [0.290721, 0.0, 2.054576], [2.616279, 2.907, 2.054576], [1.30815, 1.59885, 4.314594], [4.21515, 1.30815, 3.903709], [1.59885, 4.50585, 4.314594], [4.50585, 4.21515, 3.903709], [-0.290721, 0.0, 6.163727], [3.197721, 2.907, 6.163727], [0.0, 0.0, 0.0], [2.907, 2.907, 0.0], [0.0, 0.0, 4.109152], [2.907, 2.907, 4.109152], [2.907, 0.0, 2.054576], [0.0, 2.907, 2.054576], [2.907, 0.0, 6.163727], [0.0, 2.907, 6.163727]]}, "structure_after_relaxing_A": {"symbols": ["O", "O", "O", "O", "O", "O", "O", "O", "O", "O", "O", "O", "Zr", "Zr", "Zr", "Zr", "Sr", "Sr", "Sr", "Sr"], "cell": [[5.814, 0.0, 0.0], [0.0, 5.814, 0.0], [0.0, 0.0, 8.209689]], "positions": [[1.250692, 1.657381, 7.886805], [4.157692, 1.249619, 0.322883], [1.656308, 4.564381, 7.886805], [4.563308, 4.156619, 0.322883], [0.433786, 0.104568, 2.052422], [2.473214, 3.011568, 2.052422], [1.250692, 1.657381, 4.427728], [4.157692, 1.249619, 3.781961], [1.656308, 4.564381, 4.427728], [4.563308, 4.156619, 3.781961], [5.380214, -0.104568, 6.157267], [3.340786, 2.802432, 6.157267], [0.0, 0.0, 0.0], [2.907, 2.907, 0.0], [0.0, 0.0, 4.104844], [2.907, 2.907, 4.104844], [2.942859, -0.168565, 2.052422], [-0.035859, 2.738435, 2.052422], [2.871141, 0.168565, 6.157267], [0.035859, 3.075565, 6.157267]]}}, {"material": "PbHfO₃", "is_an_ordered_model_of_an_alloy": false, "strains_along_the_cell_vectors_in_the_plane_percent": [0.0, 0.0], "principal_strains_in_the_plane_percent": [0.0, 0.0], "strain_along_the_growth_percent": -0.1, "mean_bonds_A": {"Hf–O": 2.089}, "mean_B_O_B_angles_degrees": {"in the plane": 159.4, "across the plane": 159.1}, "electronic_permittivity_r2scan": 5.77, "share_of_exact_exchange": 0.173, "orbitals_of_the_edges_r2scan": {"valence": {"O 2p": 0.765, "Pb 6s": 0.226}, "conduction": {"O 2s": 0.151, "O 2p": 0.065, "Hf 5s": 0.009, "Hf 6s": 0.007, "Hf 5d": 0.074, "Pb 6p": 0.692}}, "gap_eV": {"r²SCAN": 3.124, "HSE06": 3.696, "dielectric-dependent hybrid": 3.843, "that hybrid with spin–orbit coupling": 3.484}, "structure_before_relaxing_A": {"symbols": ["O", "O", "O", "O", "O", "O", "O", "O", "O", "O", "O", "O", "Hf", "Hf", "Hf", "Hf", "Pb", "Pb", "Pb", "Pb"], "cell": [[5.814, 0.0, 0.0], [0.0, 5.814, 0.0], [0.0, 0.0, 8.222]], "positions": [[1.30815, 1.59885, -0.205556], [4.21515, 1.30815, 0.205556], [1.59885, 4.50585, -0.205556], [4.50585, 4.21515, 0.205556], [0.290692, 0.0, 2.0555], [2.616308, 2.907, 2.0555], [1.30815, 1.59885, 4.316556], [4.21515, 1.30815, 3.905444], [1.59885, 4.50585, 4.316556], [4.50585, 4.21515, 3.905444], [-0.290692, 0.0, 6.1665], [3.197692, 2.907, 6.1665], [0.0, 0.0, 0.0], [2.907, 2.907, 0.0], [0.0, 0.0, 4.111], [2.907, 2.907, 4.111], [2.907, 0.0, 2.0555], [0.0, 2.907, 2.0555], [2.907, 0.0, 6.1665], [0.0, 2.907, 6.1665]]}, "structure_after_relaxing_A": {"symbols": ["O", "O", "O", "O", "O", "O", "O", "O", "O", "O", "O", "O", "Hf", "Hf", "Hf", "Hf", "Pb", "Pb", "Pb", "Pb"], "cell": [[5.814, 0.0, 0.0], [0.0, 5.814, 0.0], [0.0, 0.0, 8.213996]], "positions": [[1.283316, 1.622323, 7.927614], [4.190316, 1.284677, 0.286381], [1.623684, 4.529323, 7.927614], [4.530684, 4.191677, 0.286381], [0.377226, 0.03562, 2.053499], [2.529774, 2.94262, 2.053499], [1.283316, 1.622323, 4.393379], [4.190316, 1.284677, 3.820616], [1.623684, 4.529323, 4.393379], [4.530684, 4.191677, 3.820616], [5.436774, -0.03562, 6.160497], [3.284226, 2.87138, 6.160497], [0.0, -0.0, 0.0], [2.907, 2.907, 0.0], [0.0, -0.0, 4.106998], [2.907, 2.907, 4.106998], [2.946276, -0.061024, 2.053499], [-0.039276, 2.845976, 2.053499], [2.867724, 0.061024, 6.160497], [0.039276, 2.968024, 6.160497]]}}], "superlattice": {"thicknesses_A": {"PbHfO₃": 22.6, "SrZrO₃": 26.7}, "atoms_held": [1, 3, 6, 8, 11, 14, 17, 20, 23, 26, 29, 31, 34, 36, 39, 42, 45, 48, 51, 53, 56, 59, 63, 66, 70, 73, 76, 79, 82, 85, 89, 92, 95, 98, 102, 105, 108, 111, 115, 118], "structure_before_relaxing_A": {"symbols": ["O", "O", "O", "O", "O", "O", "O", "O", "O", "O", "O", "O", "O", "O", "O", "O", "O", "O", "O", "O", "O", "O", "O", "O", "O", "O", "O", "O", "O", "O", "O", "O", "O", "Hf", "Hf", "Hf", "Hf", "Hf", "Hf", "Hf", "Hf", "Hf", "Hf", "Hf", "Pb", "Pb", "Pb", "Pb", "Pb", "Pb", "Pb", "Pb", "Pb", "Pb", "Pb", "O", "O", "O", "O", "O", "O", "O", "O", "O", "O", "O", "O", "O", "O", "O", "O", "O", "O", "O", "O", "O", "O", "O", "O", "O", "O", "O", "O", "O", "O", "O", "O", "O", "O", "O", "O", "O", "O", "O", "Zr", "Zr", "Zr", "Zr", "Zr", "Zr", "Zr", "Zr", "Zr", "Zr", "Zr", "Zr", "Zr", "Sr", "Sr", "Sr", "Sr", "Sr", "Sr", "Sr", "Sr", "Sr", "Sr", "Sr", "Sr", "Sr"], "cell": [[5.814, 0.0, 0.0], [0.0, 5.814, 0.0], [0.0, 0.0, 49.269978]], "positions": [[1.283316, 1.622323, 48.983596], [1.283316, 1.622323, 7.927614], [1.283316, 1.622323, 16.14161], [4.190316, 1.284677, 8.500377], [4.190316, 1.284677, 16.714373], [1.623684, 4.529323, 48.983596], [1.623684, 4.529323, 7.927614], [1.623684, 4.529323, 16.14161], [4.530684, 4.191677, 8.500377], [4.530684, 4.191677, 16.714373], [0.377226, 0.03562, 2.053499], [0.377226, 0.03562, 10.267495], [0.377226, 0.03562, 18.481491], [2.529774, 2.94262, 2.053499], [2.529774, 2.94262, 10.267495], [2.529774, 2.94262, 18.481491], [1.283316, 1.622323, 4.393379], [1.283316, 1.622323, 12.607375], [1.283316, 1.622323, 20.821371], [4.190316, 1.284677, 3.820616], [4.190316, 1.284677, 12.034612], [4.190316, 1.284677, 20.248608], [1.623684, 4.529323, 4.393379], [1.623684, 4.529323, 12.607375], [1.623684, 4.529323, 20.821371], [4.530684, 4.191677, 3.820616], [4.530684, 4.191677, 12.034612], [4.530684, 4.191677, 20.248608], [5.436774, 5.77838, 6.160497], [5.436774, 5.77838, 14.374493], [3.284226, 2.87138, 6.160497], [3.284226, 2.87138, 14.374493], [3.284226, 2.87138, 22.588489], [0.0, 0.0, 0.0], [0.0, 0.0, 8.213996], [0.0, 0.0, 16.427992], [2.907, 2.907, 8.213996], [2.907, 2.907, 16.427992], [0.0, 0.0, 4.106998], [0.0, 0.0, 12.320994], [0.0, 0.0, 20.53499], [2.907, 2.907, 4.106998], [2.907, 2.907, 12.320994], [2.907, 2.907, 20.53499], [2.946276, 5.752976, 2.053499], [2.946276, 5.752976, 10.267495], [2.946276, 5.752976, 18.481491], [5.774724, 2.845976, 2.053499], [5.774724, 2.845976, 10.267495], [5.774724, 2.845976, 18.481491], [2.867724, 0.061024, 6.160497], [2.867724, 0.061024, 14.374493], [0.039276, 2.968024, 6.160497], [0.039276, 2.968024, 14.374493], [0.039276, 2.968024, 22.588489], [1.250692, 1.657381, 24.318027], [1.250692, 1.657381, 32.527716], [1.250692, 1.657381, 40.737405], [4.157692, 1.249619, 24.963794], [4.157692, 1.249619, 33.173483], [4.157692, 1.249619, 41.383172], [4.157692, 1.249619, 0.322883], [1.656308, 4.564381, 24.318027], [1.656308, 4.564381, 32.527716], [1.656308, 4.564381, 40.737405], [4.563308, 4.156619, 24.963794], [4.563308, 4.156619, 33.173483], [4.563308, 4.156619, 41.383172], [4.563308, 4.156619, 0.322883], [0.433786, 0.104568, 26.693333], [0.433786, 0.104568, 34.903022], [0.433786, 0.104568, 43.112711], [2.473214, 3.011568, 26.693333], [2.473214, 3.011568, 34.903022], [2.473214, 3.011568, 43.112711], [1.250692, 1.657381, 29.068639], [1.250692, 1.657381, 37.278328], [1.250692, 1.657381, 45.488017], [4.157692, 1.249619, 28.422872], [4.157692, 1.249619, 36.632561], [4.157692, 1.249619, 44.84225], [1.656308, 4.564381, 29.068639], [1.656308, 4.564381, 37.278328], [1.656308, 4.564381, 45.488017], [4.563308, 4.156619, 28.422872], [4.563308, 4.156619, 36.632561], [4.563308, 4.156619, 44.84225], [5.380214, 5.709432, 22.588489], [5.380214, 5.709432, 30.798178], [5.380214, 5.709432, 39.007867], [5.380214, 5.709432, 47.217556], [3.340786, 2.802432, 30.798178], [3.340786, 2.802432, 39.007867], [3.340786, 2.802432, 47.217556], [0.0, 0.0, 24.640911], [0.0, 0.0, 32.8506], [0.0, 0.0, 41.060289], [2.907, 2.907, 24.640911], [2.907, 2.907, 32.8506], [2.907, 2.907, 41.060289], [2.907, 2.907, 0.0], [0.0, 0.0, 28.745755], [0.0, 0.0, 36.955444], [0.0, 0.0, 45.165133], [2.907, 2.907, 28.745755], [2.907, 2.907, 36.955444], [2.907, 2.907, 45.165133], [2.942859, 5.645435, 26.693333], [2.942859, 5.645435, 34.903022], [2.942859, 5.645435, 43.112711], [5.778141, 2.738435, 26.693333], [5.778141, 2.738435, 34.903022], [5.778141, 2.738435, 43.112711], [2.871141, 0.168565, 22.588489], [2.871141, 0.168565, 30.798178], [2.871141, 0.168565, 39.007867], [2.871141, 0.168565, 47.217556], [0.035859, 3.075565, 30.798178], [0.035859, 3.075565, 39.007867], [0.035859, 3.075565, 47.217556]]}, "structure_after_relaxing_A": {"symbols": ["O", "O", "O", "O", "O", "O", "O", "O", "O", "O", "O", "O", "O", "O", "O", "O", "O", "O", "O", "O", "O", "O", "O", "O", "O", "O", "O", "O", "O", "O", "O", "O", "O", "Hf", "Hf", "Hf", "Hf", "Hf", "Hf", "Hf", "Hf", "Hf", "Hf", "Hf", "Pb", "Pb", "Pb", "Pb", "Pb", "Pb", "Pb", "Pb", "Pb", "Pb", "Pb", "O", "O", "O", "O", "O", "O", "O", "O", "O", "O", "O", "O", "O", "O", "O", "O", "O", "O", "O", "O", "O", "O", "O", "O", "O", "O", "O", "O", "O", "O", "O", "O", "O", "O", "O", "O", "O", "O", "O", "Zr", "Zr", "Zr", "Zr", "Zr", "Zr", "Zr", "Zr", "Zr", "Zr", "Zr", "Zr", "Zr", "Sr", "Sr", "Sr", "Sr", "Sr", "Sr", "Sr", "Sr", "Sr", "Sr", "Sr", "Sr", "Sr"], "cell": [[5.814, 0.0, 0.0], [0.0, 5.814, 0.0], [0.0, 0.0, 49.269978]], "positions": [[1.295966, 1.58883, 48.904924], [1.283316, 1.622323, 7.927614], [1.271944, 1.634159, 16.139822], [4.190316, 1.284677, 8.500377], [4.194432, 1.293003, 16.7065], [1.596912, 4.506973, 48.901033], [1.623684, 4.529323, 7.927614], [1.616312, 4.527783, 16.150956], [4.530684, 4.191677, 8.500377], [4.524233, 4.20132, 16.707261], [0.282798, -0.147493, 2.041012], [0.377226, 0.03562, 10.267495], [0.350871, 0.146212, 18.482654], [2.621495, 2.750214, 2.053117], [2.529774, 2.94262, 10.267495], [2.51843, 2.832974, 18.477741], [1.360563, 1.536643, 4.400468], [1.283316, 1.622323, 12.607375], [1.31032, 1.602024, 20.839569], [4.199034, 1.276243, 3.868246], [4.190316, 1.284677, 12.034612], [4.193447, 1.29424, 20.258514], [1.548809, 4.444262, 4.395961], [1.623684, 4.529323, 12.607375], [1.633432, 4.543654, 20.820191], [4.526155, 4.181948, 3.867968], [4.530684, 4.191677, 12.034612], [4.498682, 4.230789, 20.281437], [5.434713, 5.713336, 6.162413], [5.436774, 5.77838, 14.374493], [3.288601, 2.805547, 6.164961], [3.284226, 2.87138, 14.374493], [3.262655, 2.787922, 22.577139], [0.007786, 0.048169, -0.038834], [0.0, 0.0, 8.213996], [0.00208, -0.015825, 16.421413], [2.907, 2.907, 8.213996], [2.913854, 2.925967, 16.427008], [0.004951, 0.04343, 4.11626], [0.0, 0.0, 12.320994], [0.014848, -0.042771, 20.538099], [2.904502, 2.951175, 4.122428], [2.907, 2.907, 12.320994], [2.909691, 2.941776, 20.530268], [2.969296, 6.071001, 2.051707], [2.946276, 5.752976, 10.267495], [2.982223, 5.875593, 18.499274], [5.752205, 3.157445, 2.051914], [5.774724, 2.845976, 10.267495], [5.815985, 2.725672, 18.465725], [2.874599, 0.170831, 6.156821], [2.867724, 0.061024, 14.374493], [0.034204, 3.07748, 6.155543], [0.039276, 2.968024, 14.374493], [0.03915, 2.751595, 22.579121], [1.251113, 1.676266, 24.375833], [1.250692, 1.657381, 32.527716], [1.250859, 1.657639, 40.734006], [4.178538, 1.274912, 24.968131], [4.157692, 1.249619, 33.173483], [4.156964, 1.25037, 41.379892], [4.138588, 1.205705, 0.191728], [1.722646, 4.630576, 24.378373], [1.656308, 4.564381, 32.527716], [1.65561, 4.565013, 40.733704], [4.552863, 4.18678, 24.993609], [4.563308, 4.156619, 33.173483], [4.563137, 4.157136, 41.379882], [4.594855, 4.121719, 0.188697], [0.429288, 0.113647, 26.694165], [0.433786, 0.104568, 34.903022], [0.432489, 0.106389, 43.106713], [2.477345, 3.005045, 26.698045], [2.473214, 3.011568, 34.903022], [2.471784, 3.014043, 43.104626], [1.252672, 1.655779, 29.068636], [1.250692, 1.657381, 37.278328], [1.24396, 1.665313, 45.469855], [4.160711, 1.24852, 28.430359], [4.157692, 1.249619, 36.632561], [4.152736, 1.247811, 44.839211], [1.660216, 4.565362, 29.069613], [1.656308, 4.564381, 37.278328], [1.661134, 4.572442, 45.470267], [4.569351, 4.151966, 28.425308], [4.563308, 4.156619, 36.632561], [4.56614, 4.154915, 44.840896], [5.427881, 5.954605, 22.580419], [5.38095, 5.707859, 30.799375], [5.380214, 5.709432, 39.007867], [5.395119, 5.713051, 47.209836], [3.341298, 2.802273, 30.800347], [3.340786, 2.802432, 39.007867], [3.325926, 2.802213, 47.202302], [0.012555, -0.049335, 24.650692], [0.0, 0.0, 32.8506], [-0.000824, 0.00085, 41.056648], [2.918201, 2.910335, 24.6528], [2.907, 2.907, 32.8506], [2.907068, 2.908067, 41.055217], [2.893873, 2.960428, -0.038108], [0.000545, -0.004713, 28.748984], [0.0, 0.0, 36.955444], [0.002047, 0.002626, 45.156019], [2.909452, 2.907363, 28.747636], [2.907, 2.907, 36.955444], [2.901496, 2.910098, 45.150972], [2.942768, 5.654755, 26.68915], [2.942859, 5.645435, 34.903022], [2.940641, 5.647212, 43.10812], [5.78141, 2.713067, 26.696048], [5.778141, 2.738435, 34.903022], [5.777745, 2.739182, 43.108815], [2.89376, 0.143774, 22.567891], [2.872016, 0.169217, 30.798047], [2.871141, 0.168565, 39.007867], [2.879247, 0.180871, 47.208142], [0.035864, 3.072956, 30.797299], [0.035859, 3.075565, 39.007867], [0.023484, 3.083398, 47.208914]]}}, "run_times": ["r²SCAN relaxation of a strained layer in the DFT code, 4 runs (20 atoms): 43 to 100 s each on 16 vCPUs (AMD EPYC, Intel Xeon).", "r²SCAN bands and permittivity of a strained layer in the DFT code, 2 runs (20 atoms): 123 to 128 s each on 16 vCPUs (Intel Xeon).", "r²SCAN, HSE06, dielectric-dependent hybrid and spin–orbit levels of a strained layer in the DFT code, 2 runs (20 atoms): 127 to 195 s each on 16 vCPUs (AMD EPYC).", "r²SCAN relaxation of the superlattice (120 atoms): 370 s on 16 vCPUs (Intel Xeon)."]}